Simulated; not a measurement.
{"formula": "SrPd9Al2", "space_group": "I4_1/amd", "property": "relaxed structure and formation energy", "method": {"name": "r²SCAN", "program": "dft", "known_error": "On alloys and other crystals with few anions or none in our tests, it missed measured formation enthalpies by 0.05 eV per atom and volumes by 1.5% on average. Its competing phases and elements may have used any of our builds. Put on one zero, their energies agreed within 0.13 meV per atom in nine of ten, but about one magnetic run in fifty ended in another state."}, "notes": ["A learned potential took the relaxation's first steps, and DFT finished it. No distortion of lower symmetry was looked for, except any that an order of spins or orbitals brings, so the crystal may be unstable against one.", "The hull is built from a list of measured and predicted phases of these elements, in the same method. Most of those were relaxed by a learned potential and then loosely by DFT, which in a few left the potential's cell as it was.", "In our tests the cohesive energies of 22 transition metals missed by 0.4 eV per atom on average, and a compound carries its elements' errors in proportion.", "The states at the Fermi level are averaged over about 0.1 eV.", "A label such as Pd1 counts that element's sites, in the structure's order.", "The formation energy is relative to fcc Sr (ferromagnetic in r²SCAN, unlike the real metal; the moments lower that metal by about 8 meV per Sr atom), fcc Pd (ferromagnetic in r²SCAN, unlike the real metal; the moments lower that metal by about 10 meV per Pd atom) and fcc Al.", "Our list of phases has no other structure of this formula, so none was compared."], "structure": {"origin_choice": 2, "cell": {"a": 10.794, "c": 6.829}, "sites": [["Sr", "4a", 0, 0.75, 0.125], ["Pd", "4b", 0, 0.25, 0.375], ["Pd", "32i", 0.1238, 0.052, 0.1846], ["Al", "8d", 0, 0, 0.5]], "relaxed_in": "r²SCAN", "before_relaxation": {"source": "a guess, made by putting other elements into another crystal's structure, and relaxing or resizing it with learned potentials", "space_group": "I4_1/amd", "origin_choice": 2, "cell": {"a": 10.786, "c": 6.837}, "sites": [["Sr", "4a", 0, 0.75, 0.125], ["Pd", "4b", 0, 0.25, 0.375], ["Pd", "32i", 0.124, 0.0526, 0.1842], ["Al", "8d", 0, 0, 0.5]]}}, "values": {"formation_energy_eV_per_atom": -0.622, "energy_above_hull_meV_per_atom": 0, "cohesive_energy_eV_per_atom": 4.45, "band_gap_eV": 0.0, "states_at_fermi_level_per_eV_per_atom": 0.38, "unenhanced_sommerfeld_coefficient_mJ_per_K2_per_mol_of_atoms": 0.9, "density_g_per_cm3": 9.18, "volume_Å3_per_atom": 16.58, "magnetic_order": "none", "dimensions_of_bonding": 3, "is_polar": false, "nearest_neighbours_Å": {"Pd–Al": 2.57, "Sr–Pd": 3.29}, "neighbours": {"Sr": "18 Pd (8 at 3.29, 2 at 3.41 and 8 at 3.55 Å) and 4 Al at 3.72 Å", "Pd1": "4 Al at 2.83 Å, 8 Pd at 2.84 Å and 2 Sr at 3.41 Å", "Pd2": "2 Al at 2.57 and 2.60 Å, 8 Pd at 2.67 to 2.87 Å and 2 Sr at 3.29 and 3.55 Å", "Al": "10 Pd (4 at 2.57, 4 at 2.60 and 2 at 2.83 Å) and 2 Sr at 3.72 Å"}, "lowest_mixture_of_other_formulas": [{"formula": "Pd13Al5", "space_group": "C2/m", "share_of_atoms": 0.5, "formation_energy_eV_per_atom": -0.714, "structure_is_by_analogy": true}, {"formula": "SrPd3", "space_group": "R-3m", "share_of_atoms": 0.333, "formation_energy_eV_per_atom": -0.54, "structure_is_from": "Alexandria"}, {"formula": "Pd5Al", "space_group": "Pnma", "share_of_atoms": 0.167, "formation_energy_eV_per_atom": -0.463, "structure_is_from": "the Materials Project"}], "energy_above_that_mixture_meV_per_atom": -8}, "notes_on_the_results": {"notes": ["The relaxed crystal is itself among the listed phases, one built by analogy with a form of SrPd₉Ge₂.", "No lower state came from starting with parallel spins."]}, "run_times": {"relaxation_and_ground_state": ["The learned potential PET-MAD, first guess at the structure, which DFT may not use (24 atoms): 12 s on 4 vCPUs (Intel Xeon).", "r²SCAN single point, 2 runs (24 atoms): 17 s (96 k-points, light settings) and 51 s (32 k-points, spin-polarised) on 4 vCPUs (Intel Xeon).", "r²SCAN single point, 3 runs (24 atoms): from 16 s (96 k-points, spin-polarised, light settings) to 26 s (256 k-points) on 16 vCPUs (Intel Xeon), summing to 61 s.", "r²SCAN relaxation (24 atoms, 96 k-points, 4 steps): 18 s on 16 vCPUs (Intel Xeon).", "r²SCAN single point with band energies (24 atoms, 108 k-points, bands at 81 k-points): 60 s on 16 vCPUs (AMD EPYC).", "Together these used 42 vCPU-minutes."]}}